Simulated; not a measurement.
{"formula": "Cu3NbTeSe3", "space_group": "R3m", "property": "Raman spectrum", "method": {"name": "harmonic modes at Γ, from force constants, Born charges and Raman tensors by perturbation theory in r²SCAN, with Placzek's formula for a powder's areas at 532 nm and 300 K, off resonance", "program": "The DFT code, with our own scripts for the modes, their symmetries and their areas", "known_error": "In our tests on 40 insulators, half of 110 measured Raman lines were met within 1.4%, and nine in ten within 7%; the line of largest area was the one that is measured strongest in 8 of 10 crystals (whose spectra we took from memory), and no efficiency was set against a measured one."}, "notes": ["Strongest means of largest area. Widths aren't calculated, and a narrow line may stand taller.", "Only a few kinds of bond are examined in naming a mode's motion, so it may also stretch others.", "Polar modes are given at their transverse frequencies, with only the Raman area that is scattered within about 15 cm⁻¹ of those. Their longitudinal and oblique waves scatter at other frequencies, and are left out of the lines, the total and the shares.", "Copper's filled 3d levels lie too high in r²SCAN, which often makes the gap far too narrow, so the electrons' response may be several times too large.", "Stability away from Γ wasn't calculated.", "The values leave out spin–orbit coupling.", "The remaining notes are on the crystal's structure and ground state.", "r²SCAN puts Cu's and Ag's filled d levels too high, so such a compound's gap is typically 0.6 to 1.1 eV too narrow, and can close."], "caution": "Some of these results are doubtful; see the notes after them.", "structure": {"cell": {"a": 8.19, "c": 9.767}, "sites": [["Cu", "9b", 0.165, 0.835, 0], ["Nb", "3a", 0, 0, 0.1674], ["Te", "3a", 0, 0, 0.4388], ["Se", "9b", 0.1711, 0.8289, 0.7498]], "relaxed_in": "r²SCAN", "starting_structure": "a calculated one from the Open Quantum Materials Database"}, "values": {"lines_allowed_by_symmetry": 12, "strongest_line_cm-1": 222, "strongest_line_percent_of_area": 51, "strongest_line_efficiency_1e-9_per_cm_per_sr": 4300, "total_efficiency_1e-9_per_cm_per_sr": 8500, "lines": [{"frequency_cm-1": 73, "symmetry": "E", "area_percent_of_strongest": 3, "kinetic_energy_and_motion": "Cu 49%, Te 27%, Se 24%"}, {"frequency_cm-1": 126, "symmetry": "A1", "area_percent_of_strongest": 9, "kinetic_energy_and_motion": "Te 42%, Se 29%, Cu 21%"}, {"frequency_cm-1": 128, "symmetry": "E", "area_percent_of_strongest": 31, "kinetic_energy_and_motion": "Se 40%, Nb 29%, Cu 17%"}, {"frequency_cm-1": 137, "symmetry": "E", "area_percent_of_strongest": 3, "kinetic_energy_and_motion": "Cu 83%"}, {"frequency_cm-1": 139, "symmetry": "A1", "area_percent_of_strongest": 5, "kinetic_energy_and_motion": "Cu 85%"}, {"frequency_cm-1": 154, "symmetry": "E", "area_percent_of_strongest": 23, "kinetic_energy_and_motion": "Se 35%, Te 33%, Cu 30%"}, {"frequency_cm-1": 170, "symmetry": "E", "area_percent_of_strongest": 14, "kinetic_energy_and_motion": "Se 69%, Cu 29%; stretches Cu–Se"}, {"frequency_cm-1": 177, "symmetry": "E", "area_percent_of_strongest": 2, "kinetic_energy_and_motion": "Cu 57%, Se 42%; stretches Cu–Se"}, {"frequency_cm-1": 186, "symmetry": "A1", "area_percent_of_strongest": 1, "kinetic_energy_and_motion": "Cu 57%, Se 42%; stretches Cu–Se"}, {"frequency_cm-1": 222, "symmetry": "A1", "area_percent_of_strongest": 100, "kinetic_energy_and_motion": "Se 62%, Te 27%"}, {"frequency_cm-1": 291, "symmetry": "A1", "area_percent_of_strongest": 6, "kinetic_energy_and_motion": "Nb 56%, Se 29%"}, {"frequency_cm-1": 313, "symmetry": "E", "area_percent_of_strongest": "<1", "kinetic_energy_and_motion": "Nb 54%, Se 41%; stretches Nb–Se"}], "optical_modes_by_where_symmetry_allows_them": {"Raman and infrared": "5A1 + 7E", "neither Raman nor infrared": "2A2"}, "mean_electronic_permittivity": 7.45}, "ground_state": {"method": "r²SCAN", "program": "dft", "energy_above_hull_meV_per_atom": 0, "magnetic_order": "none"}, "notes_on_the_results": {"notes": ["In the vibration at 222 cm⁻¹, with the largest move of an atom taken as 0.1 Å, the first-order changes of length include +0.08 Å for Nb–Se (2.44 Å long), +0.03 Å for Cu–Se (2.44 to 2.46 Å long), +0.05 Å for Cu–Te (2.60 Å long) and +0.15 Å for Nb–Te (2.65 Å long).", "With a least direct gap of only 1.83 eV in r²SCAN, the Raman strengths are rough, and in our test a gap of 1.2 eV gave ZnO the wrong strongest line. They grow fast as a gap narrows, so any error in the gap shows in them, and a laser of 2.33 eV that is near the real gap, or above it, gives other strengths, by resonance."]}, "run_times": {"this_property": ["r²SCAN DFPT Γ-point phonons, permittivity and Born charges with their ground state (8 atoms, 108 k-points, further k-points of its own for the field's response): 40 s on 16 vCPUs (AMD EPYC).", "r²SCAN DFPT Raman tensors and χ⁽²⁾ with their ground state (8 atoms, 4×4×4 k-mesh, 7×7×7 k-mesh for the density and further k-points of its own for the field's response): 2.4 min on 16 vCPUs (AMD EPYC).", "Together these used 49 vCPU-minutes."]}}